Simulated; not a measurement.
{"formula": "C5H7N3OS2", "space_group": "P-1", "property": "relaxed structure and formation energy", "method": {"name": "r²SCAN+rVV10", "program": "dft", "known_error": "On molecular and organic crystals with hydrogen in our tests, none with a Hubbard U, it put 14 formation energies 0.1 eV per atom below their measured enthalpies, and made volumes 5% too small, on average. Its competing phases and elements may have used any of our builds. Put on one zero, their energies agreed within 0.13 meV per atom in nine of ten, but about one magnetic run in fifty ended in another state."}, "notes": ["The hull is built from a list of measured and predicted phases of these elements, in the same method. Most of those were relaxed by a learned potential and then loosely by DFT, which in a few left the potential's cell as it was.", "The formation energy leaves out zero-point energy, which matters with so much hydrogen, and in our tests those of compounds rich in N–H bonds lay 0.06 to 0.19 eV per atom below their measured enthalpies.", "The cohesive energy is relative to free atoms, and not to free molecules.", "An organic compound can lie far above the hull and still keep, since its bonds change only over high barriers.", "The groups are judged by their atoms' distances, and leave out bonds to metals.", "A label such as C1 counts that element's sites, in the structure's order.", "The formation energy is relative to graphite, H₂ molecules, O₂ molecules, N₂ molecules and orthorhombic S₈.", "Our list of phases has no other structure of this formula, so none was compared.", "In a crystal of molecules, the gap in r²SCAN+rVV10 was typically 35 to 45% narrower than by G₀W₀ in our tests."], "structure": {"cell": {"a": 4.999, "b": 7.795, "c": 9.741, "alpha": 89.07, "beta": 93.09, "gamma": 104.25}, "sites": [["C", "2i", 0.0688, 0.3295, 0.1286], ["C", "2i", 0.1313, 0.8324, 0.1141], ["C", "2i", 0.1553, 0.6681, 0.663], ["C", "2i", 0.2986, 0.2051, 0.5897], ["C", "2i", 0.4357, 0.1987, 0.4577], ["H", "2i", 0.0809, 0.8586, 0.2176], ["H", "2i", 0.0776, 0.1477, 0.574], ["H", "2i", 0.1982, 0.9591, 0.0612], ["H", "2i", 0.2365, 0.5947, 0.4708], ["H", "2i", 0.2924, 0.7599, 0.1193], ["H", "2i", 0.3408, 0.3389, 0.6311], ["H", "2i", 0.3812, 0.1232, 0.6649], ["O", "2i", 0.3402, 0.0923, 0.3655], ["N", "2i", 0.0882, 0.4438, 0.3364], ["N", "2i", 0.2176, 0.4423, 0.217], ["N", "2i", 0.3155, 0.6812, 0.5523], ["S", "2i", 0.1815, 0.3022, 0.9669], ["S", "2i", 0.2494, 0.7885, 0.8127]], "relaxed_in": "r²SCAN+rVV10", "before_relaxation": {"source": "a measured one from the Crystallography Open Database", "space_group": "P-1", "cell": {"a": 5.08, "b": 7.989, "c": 10.081, "alpha": 91.96, "beta": 90.94, "gamma": 105.27}, "sites": [["C", "2i", 0.057, 0.3285, 0.1335], ["C", "2i", 0.1346, 0.8272, 0.108], ["C", "2i", 0.162, 0.6679, 0.6623], ["C", "2i", 0.2992, 0.2042, 0.5889], ["C", "2i", 0.4332, 0.1973, 0.4582], ["H", "2i", 0.0996, 0.8466, 0.1998], ["H", "2i", 0.1062, 0.1539, 0.578], ["H", "2i", 0.1945, 0.9368, 0.0667], ["H", "2i", 0.268, 0.622, 0.492], ["H", "2i", 0.2739, 0.7664, 0.1016], ["H", "2i", 0.3327, 0.3229, 0.6205], ["H", "2i", 0.373, 0.1404, 0.6521], ["O", "2i", 0.3383, 0.0934, 0.3677], ["N", "2i", 0.0764, 0.4425, 0.338], ["N", "2i", 0.2055, 0.4415, 0.2179], ["N", "2i", 0.3215, 0.683, 0.5528], ["S", "2i", 0.1728, 0.3001, 0.9744], ["S", "2i", 0.256, 0.7879, 0.809]]}}, "values": {"formation_energy_eV_per_atom": -0.138, "energy_above_hull_meV_per_atom": 212, "cohesive_energy_eV_per_atom": 4.49, "band_gap_eV": 2.93, "gap_is_direct": false, "least_direct_gap_eV": 3.04, "density_g_per_cm3": 1.71, "volume_Å3_per_atom": 10.2, "magnetic_order": "none", "covalent_groups_of_non_metals_per_formula_unit": {"C5H7N3OS2": 1}, "dimensions_of_bonding": 0, "is_polar": false, "nearest_neighbours_Å": {"H–N": 1.05, "C–H": 1.09, "C–O": 1.23, "C–N": 1.3, "C–S": 1.73}, "neighbours": {"C1": "1 N at 1.30 Å and 2 S at 1.73 and 1.75 Å", "C2": "3 H at 1.09 Å and 1 S at 1.80 Å", "C3": "2 N at 1.31 and 1.37 Å (121° apart) and 1 S at 1.73 Å", "C4": "3 H at 1.09 Å and 1 C at 1.50 Å", "C5": "1 O at 1.23 Å, 1 N at 1.37 Å and 1 C at 1.50 Å", "H1, H2, H3, H5, H6 and H7": "1 C at 1.09 Å", "H4": "1 N at 1.05 Å, facing 1 N at 1.78 Å (N–H···N 177°)", "O": "1 C at 1.23 Å", "N1 and N2": "1 C at 1.30 to 1.31 Å and 1 N at 1.36 Å (C–N–N 112 to 113°)", "N3": "1 H at 1.05 Å and 2 C at 1.37 Å (C–N–C 124°)", "S1 and S2": "2 C at 1.73 to 1.80 Å (86 to 100° apart)"}, "lowest_mixture_of_other_formulas": [{"formula": "(NH4)2S5", "space_group": "P2_1/c", "share_of_atoms": 0.333, "formation_energy_eV_per_atom": -0.3, "structure_is_from": "the Materials Project"}, {"formula": "NH4CH2O2N", "space_group": "Ibam", "share_of_atoms": 0.306, "formation_energy_eV_per_atom": -0.731, "structure_is_from": "the Materials Project"}, {"formula": "C", "share_of_atoms": 0.228}, {"formula": "C3H6N6", "space_group": "P2_1/c", "share_of_atoms": 0.111, "formation_energy_eV_per_atom": -0.23}, {"formula": "N2", "space_group": "P4_2/mnm", "share_of_atoms": 0.022, "formation_energy_eV_per_atom": -0.047, "structure_is_from": "the Materials Project"}], "energy_above_that_mixture_meV_per_atom": 212}, "measured": ["Measured at an unlisted temperature: a = 5.080 Å, b = 7.989 Å, c = 10.081 Å, α = 91.96°, β = 90.94° and γ = 105.27° (Zhang, Acta Crystallographica E, 2009; COD 2222976). The relaxed volume is 6.8% smaller. In the measured cell, the relaxed fractional coordinates put every atom but H within 0.09 Å of its measured place, and every H within 0.31 Å. A measured place of H is often rough, above all where it was found with X-rays, which hardly see H and put it too near the atom that it is bonded to.", "Measured: volume 10.95 Å³/atom (293 K, diffraction)."], "notes_on_the_results": {"notes": ["DFT reaches this structure both by itself and after a learned potential has taken the relaxation's first steps. No distortion of lower symmetry was looked for, except any that an order of spins or orbitals brings, so the crystal may be unstable against one.", "Its volume ends 7% smaller than in the measured structure from which it began. The calculation leaves out thermal and zero-point expansion.", "The strongest bonds, judged by their lengths, form separate C₅H₇ON₃S₂ groups, and the shortest contact between those is H–N at 1.78 Å. Between atoms other than H it is N–N at 2.82 Å.", "The relaxed crystal is itself among the listed phases, and the Materials Project or the COD lists a sample in its space group.", "No moments survive from a start with parallel spins.", "The band gap is indirect, from the zone-boundary point k = (0.5, 0, −0.5) to the zone-boundary point k = (0.5, −0.5, 0). The least direct gap lies at the zone-boundary point k = (0.5, 0, 0). Here k is in the reciprocal axes of the conventional cell."]}, "run_times": {"relaxation_and_ground_state": ["The learned potential PET-MAD, first guess at the structure, which DFT may not use (36 atoms): 32 s on 4 vCPUs (AMD EPYC).", "r²SCAN+rVV10 single point, 2 runs (36 atoms, spin-polarised): 7 s (24 k-points) and 9 s (30 k-points) on 16 vCPUs (AMD EPYC).", "r²SCAN+rVV10 relaxation, 4 runs (36 atoms): from 8 s (30 k-points, 2 steps) to 31 s (24 k-points, 16 steps) on 16 vCPUs (AMD EPYC), summing to 65 s.", "r²SCAN+rVV10 single point with band energies, 3 runs (36 atoms, 30 k-points): from 7 s (bands at 15 k-points) to 20 s (bands at 132 k-points) on 16 vCPUs (AMD EPYC), summing to 37 s.", "Together these used 34 vCPU-minutes."]}}